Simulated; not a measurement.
{"formula": "Tl3Sc2US6", "space_group": "C2/m", "property": "relaxed structure and formation energy", "method": {"name": "r²SCAN", "program": "dft", "known_error": "On compounds of Pa to Cm in our tests, with or without rVV10, it missed over 50 measured formation enthalpies by 0.07 to 0.08 eV per atom and 147 volumes by 2.2% on average. Its competing phases and elements may have used any of our builds. Put on one zero, their energies agreed within 0.13 meV per atom in nine of ten, but about one magnetic run in fifty ended in another state."}, "notes": ["A learned potential took the relaxation's first steps, and DFT finished it. No distortion of lower symmetry was looked for, except any that an order of spins or orbitals brings, so the crystal may be unstable against one.", "The values with spin–orbit coupling rest on a further run, with no atom moved and the spins started along c. All the others leave it out. With Pa to Cm we haven't tested the coupling's effect on the formation energy against measurement, and it can differ much between functionals and between programs.", "The hull is built from a list of measured and predicted phases of these elements, in the same method. Most of those were relaxed by a learned potential and then loosely by DFT, which in a few left the potential's cell as it was.", "In our tests the cohesive energies of 22 transition metals missed by 0.4 eV per atom on average, and a compound carries its elements' errors in proportion.", "In our tests the cohesive energies of Th to Cm missed by up to 1 eV per atom.", "Without spin–orbit coupling, which lowers free atoms of Tl, Pb, Bi and Po, the cohesive energy is too high.", "A label such as Tl1 counts that element's sites, in the structure's order.", "Our list of phases has no other structure of this formula, so none was compared.", "A partly filled 5f shell has several states in r²SCAN, and a calculation can end in one that is up to 0.1 eV per atom above the lowest, with another gap and another ranking of the magnetic orders.", "The moments on uranium are the spins alone, without the orbital moment, which opposes the spin and is usually as large or larger. The real moments on uranium, and their order, may be quite different, or they may vanish.", "Uranium has no stable isotope, so this crystal is radioactive.", "Its gap is called direct or indirect in the zone of the magnetic cell, which is twice as large as the crystal's primitive cell and folds its bands. r²SCAN puts the filled 5f levels of uranium too high and the empty ones too low, so the real gap may be much wider than r²SCAN's.", "Its two gaps alone don't show whether spin–orbit coupling has inverted the bands.", "With spin–orbit coupling a gap in r²SCAN is usually too narrow, unless the bands are inverted, so it needn't be nearer the real one than the gap without.", "r²SCAN can choose the wrong magnetic order, or give one to a crystal that really has none."], "structure": {"cell": {"a": 6.756, "b": 11.679, "c": 7.856, "beta": 106.6}, "sites": [["Tl", "2a", 0, 0, 0], ["Tl", "4g", 0, 0.3355, 0], ["Sc", "4h", 0, 0.1665, 0.5], ["U", "2d", 0, 0.5, 0.5], ["S", "4i", 0.2118, 0, 0.6899], ["S", "8j", 0.24, 0.3242, 0.6931]], "relaxed_in": "r²SCAN", "before_relaxation": {"source": "a calculated one from the Alexandria database", "space_group": "C2/m", "cell": {"a": 6.708, "b": 11.613, "c": 7.954, "beta": 106.35}, "sites": [["Tl", "2a", 0, 0, 0], ["Tl", "4g", 0, 0.3342, 0], ["Sc", "4h", 0, 0.1666, 0.5], ["U", "2d", 0, 0.5, 0.5], ["S", "4i", 0.2182, 0, 0.6876], ["S", "8j", 0.2351, 0.3278, 0.6884]]}}, "values": {"formation_energy_eV_per_atom": -1.509, "energy_above_hull_meV_per_atom": 23, "cohesive_energy_eV_per_atom": 4.63, "band_gap_eV": 0.42, "gap_is_direct": false, "least_direct_gap_eV": 0.45, "density_g_per_cm3": 6.34, "volume_Å3_per_atom": 24.75, "magnetic_order": "antiferromagnetic", "kind_of_order_is_decided_in_this_method": true, "net_moment_μB_per_formula_unit": 0.0, "formation_energy_with_spin_orbit_eV_per_atom": -1.466, "band_gap_with_spin_orbit_eV": 0.28, "dimensions_of_bonding": 3, "is_polar": false, "nearest_neighbours_Å": {"Sc–S": 2.61, "U–S": 2.77, "Tl–S": 3.16}, "neighbours": {"Tl1": "6 S (2 at 3.16 and 4 at 3.27 Å)", "Tl2": "6 S (2 at 3.16 and 4 at 3.27 Å)", "Sc": "6 S (2 at 2.61 and 4 at 2.63 Å) [ScS₆ octahedron, angles 84 to 93°]", "U": "6 S (2 at 2.77 and 4 at 2.78 Å) [US₆ octahedron, angles 84 to 96°]", "S1": "2 Sc at 2.61 Å, 1 U at 2.77 Å and 3 Tl (1 at 3.16 and 2 at 3.27 Å)", "S2": "2 Sc at 2.63 Å, 1 U at 2.78 Å and 3 Tl (1 at 3.16 and 2 at 3.27 Å)"}, "shortest_distances_of_other_pairs_Å": {"Tl–Tl": 3.84, "Sc–Sc": 3.89, "Sc–U": 3.89}, "lowest_mixture_of_other_formulas": [{"formula": "TlScS2", "space_group": "P6_3/mmc", "share_of_atoms": 0.444, "formation_energy_eV_per_atom": -1.594, "structure_is_from": "the Materials Project"}, {"formula": "ScUS3", "space_group": "Cmcm", "share_of_atoms": 0.278, "formation_energy_eV_per_atom": -2.095, "structure_is_from": "the Materials Project"}, {"formula": "Tl4US4", "space_group": "C2/m", "share_of_atoms": 0.25, "formation_energy_eV_per_atom": -0.967, "structure_is_from": "Alexandria"}, {"formula": "Tl", "share_of_atoms": 0.028}], "energy_above_that_mixture_meV_per_atom": 23}, "notes_on_the_results": {"notes": ["Through its 6 S, each Tl shares edges with 6 Tl, 4 Sc and 2 U, and corners with 4 Sc and 2 U. Through its 6 S, Sc shares edges with 6 Tl, 3 Sc and 3 U, and corners with 6 Tl. Through its 6 S, U shares edges with 6 Tl and 6 Sc, and corners with 6 Tl.", "The formation energy is relative to hcp Tl, hcp Sc (ferromagnetic in r²SCAN, unlike the real metal; the moments lower that metal by about 40 meV per Sc atom), α-U and orthorhombic S₈."]}, "run_times": {"relaxation_and_ground_state": ["The learned potential PET-OMat, first guess at the structure, which DFT may not use (12 atoms): 7 s on 4 vCPUs (AMD EPYC).", "r²SCAN single point, 2 runs (12 atoms): 22 s (45 k-points, light settings) and 31 s (32 k-points, spin-polarised) on 4 vCPUs (Intel Xeon).", "r²SCAN single point, 3 runs (24 atoms, spin-polarised, light settings): from 10 s (24 k-points) to 33 s (32 k-points) on 16 vCPUs, summing to 57 s.", "r²SCAN relaxation, 4 runs (spin-polarised): from 45 s (12 atoms, 160 k-points, 2 steps) to 3.5 min (24 atoms, 80 k-points, 4 steps) on 16 vCPUs, summing to 8.0 min.", "r²SCAN single point, 3 runs (spin-polarised): from 25 s (24 atoms, 32 k-points, light settings) to 53 s (12 atoms, 192 k-points) on 16 vCPUs, summing to 1.8 min.", "r²SCAN single point, 4 runs (12 atoms, spin-polarised, light settings): from 31 s (48 k-points) to 44 s (4×4×4 k-mesh) on 4 vCPUs (Intel Xeon), summing to 2.5 min.", "r²SCAN single point with band energies, 3 runs (24 atoms, spin-polarised): from 27 s (30 k-points, bands at 9 k-points) to 4.9 min (80 k-points, bands at 79 k-points) on 16 vCPUs, summing to 8.5 min.", "r²SCAN+SOC single point with band energies, 2 runs (24 atoms, 30 k-points): 14 min (bands at 9 k-points) and 18 min (with a search for the band edges over many further k-points) on 16 vCPUs.", "Together these used 14 vCPU-hours."]}}